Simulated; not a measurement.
{"formula": "BaP3", "space_group": "C2/m", "property": "effective masses", "method": {"name": "r²SCAN without spin–orbit coupling or phonons, as the bare bands' conductivity masses, averaged over each edge's carriers at 300 K", "program": "The DFT code and BoltzTraP2 26.3.1"}, "notes": ["A carrier's mass is the harmonic mean over directions.", "The distance to the next band is the least at one k-point, among the states within 0.1 eV of the edge.", "Coordinates of k are in the reciprocal axes of the conventional cell.", "The remaining notes are on the crystal's structure and ground state.", "A crystal with this formula and space group has been made, but this one began from another, predicted structure, and needn't have the same arrangement of atoms."], "caution": "Some of these results are doubtful; see the notes after them.", "structure": {"cell": {"a": 9.752, "b": 7.433, "c": 5.946, "beta": 113.72}, "sites": [["Ba", "4i", 0.1615, 0, 0.3522], ["P", "4i", 0.4787, 0, 0.1759], ["P", "8j", 0.1412, 0.2482, 0.8345]], "relaxed_in": "r²SCAN", "starting_structure": "a calculated one from the Alexandria database"}, "values": {"electron_mass_mₑ": 0.27, "electron_masses_by_direction_mₑ": {"along b": 0.2, "at 5° from c": 0.27, "at 5° from the normal to the bc plane": 0.43}, "electron_density_of_states_mass_mₑ": 0.31, "effective_density_of_conduction_states_at_300_K_per_cm3": 4.3e+18, "conduction_bottom_at": "zone-boundary point k = (0, 0, 0.5)", "distance_to_the_next_conduction_band_eV": 0.48, "hole_mass_mₑ": 0.34, "hole_masses_by_direction_mₑ": {"along b": 0.19, "at 2° from a": 0.31, "at 2° from the normal to the ab plane": 3.4}, "hole_density_of_states_mass_mₑ": 0.53, "effective_density_of_valence_states_at_300_K_per_cm3": 9.5e+18, "valence_top_at": "Γ", "distance_to_the_next_valence_band_eV": 1.23}, "ground_state": {"method": "r²SCAN", "program": "dft", "energy_above_hull_meV_per_atom": 34, "magnetic_order": "none"}, "notes_on_the_results": {"notes": ["The gap of these bands, 0.14 eV, is well under HSE06's with spin–orbit coupling, 0.49, so a light band's mass is probably too light.", "The remaining notes are on the crystal's structure and ground state.", "The crystal lies 34 meV per atom above another structure of this formula, one from the Materials Project in space group C2/m too but with its atoms arranged differently.", "In r²SCAN, a gap as narrow as this crystal's is often half the real one, or less."], "on_the_method": {"known_error": "These bands' gap is far from HSE06's, which our tests don't cover, and a light band's mass can then be off by a factor of two or more."}}, "run_times": {"this_property": ["r²SCAN single point with band energies (8 atoms, 147 k-points, bands at 88 k-points): 13 s on 4 vCPUs (AMD EPYC).", "r²SCAN single point with band energies, 4 runs (8 atoms, 147 k-points): from 8 s (bands at 255 k-points) to 11 s (bands at 320 k-points) on 16 vCPUs (AMD EPYC), summing to 38 s.", "BoltzTraP2, band interpolation and Boltzmann transport (8 atoms, 3 bands, 597 irreducible k-points): 8 s on 4 vCPUs (AMD EPYC).", "Together these used 12 vCPU-minutes."]}}